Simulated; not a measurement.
{"defect": "interstitial O", "place": "1.7 Å into the 4H-SiC from interface 2, 4H-SiC(11-20) under SiO₂", "stack": "SiO₂ on 4H-SiC(11-20)", "series": ["interstitial O in a stack of SiO₂ on 4H-SiC(11-20), by its depth at interface 2, 4H-SiC(11-20) under SiO₂"], "model": "The clean cell has 247 atoms and is 10.7 × 10.1 Å in the plane. It repeats 15 Å of 4H-SiC and 11 Å of amorphous SiO₂, with no vacuum. In the plane the 4H-SiC has r²SCAN's lattice constant (a = 3.078 Å). The film is one small, fully bonded network of about 2.2 g/cm³, which stands in for the glass. Interface 1 has seven Si–O, four C–Si and three C–O bonds to the film. Interface 2 has seven Si–O, five C–Si and two C–O bonds to the film. The cell is one of 48 networks that were annealed by switching bonds under a model of springs, with four H atoms on chosen sorts of site. The learned potential PET-MAD relaxed the lowest, and r²SCAN chose among eight for a low energy, a clean gap, a small field in the channel and a usual density. The cell was aged until 47 anneals and pushes with PET-MAD proposed nothing that r²SCAN put 0.01 eV lower. r²SCAN then relaxed its atoms and its period. A real interface has many local structures, and this is only one.", "method": "Plane-wave PAW DFT in our DFT code, with waves that fade out about a cutoff of 510 eV and end at 561, the one k-point (¼, ¼, ¼) and 0.01 eV of Gaussian smearing. The meta-GGA r²SCAN and the screened hybrid HSE06 each relaxed all the atoms, at a fixed lattice. The learned potential PET-MAD, which knows no charge, relaxed 74 starts near this site and proposed 32 forms. Rough neutral single points, and then the relaxed states' orbitals, suggested which charges could be stable with the Fermi level between about -1.6 and 4.7 eV on HSE06's scale below. No charge past ±4 was tried, nor past ±2 in a cell that differs from the clean one only by an O atom or an added H. r²SCAN relaxed the likeliest forms, and some that were built by rule, with the charge +2, +1, 0, −1 or −2. In each charge that it held, it also relaxed any new form among the lowest two that another learned potential found from those forms and 32 or more distortions. That search had two rounds, whose starts and forms are counted together, repeats included. The second had more and other distortions, and handed up to twice as many forms to r²SCAN. HSE06 relaxed the lowest of them and further starts, with the charge +2, +1, 0, −1 or −2. Each charge's lowest state was then solved again, in every functional, with a free spin and a search for lower electronic states. A charge counts only if it stays at the defect. Its periodic images are removed by this study's own solution of Komsa and Pasquarello's model, with a Gaussian charge and a fitted dipole between layers of calculated permittivity, lined up at the far atoms. As a check, HSE06 relaxed each state again in a cell of twice the area, without that search. A layer's band edges are calculated apart, in the same functional on a k-mesh, and lined up by the potential at its inner atoms. They are the bulk material's, and lack a thin layer's confinement, though a monolayer's are those of the lone sheet. A crystal's have r²SCAN's shift from spin–orbit coupling, which nothing else has, and a glass's lie in the tails of its bands. No energy has vibrations or temperature.", "known_errors": "Against 10 measured levels of dangling bonds at Si and SiC under SiO₂, HSE06 was 0.58 eV off on average (28% of the gap). That failed our check, as it did no better between like cases than predicting no change. On Si its +1/0 levels were on average 0.31 eV too low (28%), and its 0/−1 levels 0.13 eV too high (12%). On SiC those of a C adatom over a second-layer C, which may not be the measured centre, were 2.01 eV too high (62%). On the hollow site, which was tried afterwards, its +1/0 level was 0.43 eV too low (13%), and its 0/−1 level 0.92 eV too high (28%). Against 46 measured levels of main-group defects in bulk crystals, placed in the middle of such stacks' channels, HSE06 gave a value for 43, and was 0.13 eV off on average (7% of the gap). That missed our marks, but beat predicting no change between like cases. Against 24 measured levels of transition metals placed likewise, HSE06 was 0.18 eV off on average (13% of the gap). That passed our check. Against 9 measured levels in insulators, which are less surely assigned, HSE06 gave a value for 7, and was 0.54 eV off on average (8% of the insulator's calculated gap), mostly too low. That missed our marks, but beat predicting no change between like cases. Against 36 measured valence offsets at insulators, HSE06 was 0.73 eV off on average (36% of their size), mostly too low. That missed our marks, but beat predicting no change between like cases. HSE06's isotropic hyperfine couplings were a median of 22% from 9 measured ones. That missed our marks, but beat predicting no change between like cases. A 4×4 k-mesh moved r²SCAN's formation energies of seven defects by up to 0.03 eV (about 1%) in a stack on Si that is 12 Å wide, and a Si vacancy's by 0.18 eV (about 5%) in one of 11 Å. The search for forms had one round unless the method says two, and it can miss a lower one, above all in a glass. After one round, a harder search put some charge over 0.1 eV lower in r²SCAN in 18 of 70 random defects, by 0.55 eV on average (19% of those formation energies) and up to 1.3. After two, a third round did so in 8 of 50 others, by 0.47 eV on average (23% of those formation energies) and up to 1.0. A state with fewer than two unpaired electrons had our DFT code's light search for lower electronic states, and its standard one lowered none of 180 such states. In 139 defects, VASP's r²SCAN levels on the same structures differed by 0.02 eV on average (0.8% of the first layer's HSE06 gap).", "notes": ["In HSE06 these atoms have left their sites in the clean stack, by up to 2.3 Å: in charge +2 and +1, C24 and O214; in charge −1 and −2, O214. The energies and levels of such a charge include that rearrangement.", "In HSE06's charge +2 and +1 the added atom has pushed one of the stack's own over 2 Å away. The place given is the added atom's, and the trap may lie several Å from it.", "A cell of twice the area moves HSE06's energy of charge +2 by +0.23 eV, so the values aren't converged to better than that.", "At a level outside the gap of 4H-SiC, one of the two charges would in time give its carrier to those bands. It stays at the defect here, since this thin cell's gap is wider or its own atoms hold it."], "conventions": "Edges, levels and orbitals count from each functional's own valence edge of 4H-SiC, where that layer comes nearest to the defect. A formation energy has the Fermi level there, and exchanges atoms with O₂ molecules. Atoms keep their numbers in the clean stack. The near atoms' places count from the defect's centre, with z across the layers. Each is at its periodic image nearest that, so a bond may cross the cell's edge. An IAO charge is an atom's charge in our DFT code's intrinsic atomic orbitals. A distortion includes any shift of whole layers against each other, which so small a cell can exaggerate.", "band_edges_eV": {"HSE06": {"4H-SiC": {"valence": 0.0, "conduction": 3.13}, "amorphous SiO₂": {"valence": -2.11, "conduction": 5.36}}, "HISS": {"4H-SiC": {"valence": 0.0, "conduction": 3.67}, "amorphous SiO₂": {"valence": -2.44, "conduction": 6.11}}, "TASK": {"4H-SiC": {"valence": 0.0, "conduction": 2.96}, "amorphous SiO₂": {"valence": -1.93, "conduction": 6.57}}, "r²SCAN": {"4H-SiC": {"valence": 0.0, "conduction": 2.6}, "amorphous SiO₂": {"valence": -1.69, "conduction": 4.67}}, "G₀W₀ from HSE06, in the bulk crystal, on HSE06's scale, with no like correction to the defect's levels": {"known_error": "G₀W₀'s edges aren't shown to be better than the hybrids'. It has no vertex terms or vibrations, its gap of Si is 1.41 eV, or 26% over the 1.12 measured at room temperature, and a start from r²SCAN made seven crystals' gaps 6 to 15% narrower.", "4H-SiC": {"valence": -0.68, "conduction": 3.01}}}, "lowest held charges as the Fermi level rises through the gap of 4H-SiC": {"HSE06": ["+2", "0", "−2"], "HISS": ["+2", "0", "−1", "−2"], "TASK": ["+2", "0", "−2"], "r²SCAN": ["+2", "0", "−1", "−2"]}, "charge_transition_levels": [{"charges": "+2/+1", "eV": {"HSE06": 1.47, "HISS": 1.7, "TASK": 1.28, "r²SCAN": 1.08}, "against 4H-SiC": {"in the gap": ["HSE06", "HISS", "TASK", "r²SCAN"]}, "in_HSE06": {"both_charges_can_be_the_lowest": false, "mass_weighted_distortion_angstrom_root_u": 2.8, "from the edges of 4H-SiC, eV": {"over_valence": 1.47, "under_conduction": 1.67}, "from the edges of amorphous SiO₂, eV": {"over_valence": 3.58, "under_conduction": 3.89}, "at the fixed atoms of charge +2": {"vertical_level_eV": 2.24, "relaxation_energy_eV": 0.78}, "at the fixed atoms of charge +1": {"vertical_level_eV": 0.57, "relaxation_energy_eV": 0.9}, "eV in a cell of twice the area": 1.37}}, {"charges": "+2/0", "eV": {"HSE06": 0.83, "HISS": 1.12, "TASK": 0.8, "r²SCAN": 0.58}, "against 4H-SiC": {"in the gap": ["HSE06", "HISS", "TASK", "r²SCAN"]}, "in_HSE06": {"both_charges_can_be_the_lowest": true, "mass_weighted_distortion_angstrom_root_u": 10.8, "note": "The two charges differ in their bonds, so the distortion and any relaxation energy include that rebonding, which may have a barrier.", "from the edges of 4H-SiC, eV": {"over_valence": 0.83, "under_conduction": 2.3}, "from the edges of amorphous SiO₂, eV": {"over_valence": 2.94, "under_conduction": 4.53}, "eV in a cell of twice the area": 0.77}}, {"charges": "+1/0", "eV": {"HSE06": 0.2, "HISS": 0.55, "TASK": 0.32, "r²SCAN": 0.08}, "against 4H-SiC": {"in the gap": ["HSE06", "HISS", "TASK", "r²SCAN"]}, "in_HSE06": {"both_charges_can_be_the_lowest": false, "mass_weighted_distortion_angstrom_root_u": 9.6, "note": "The two charges differ in their bonds, so the distortion and any relaxation energy include that rebonding, which may have a barrier.", "from the edges of 4H-SiC, eV": {"over_valence": 0.2, "under_conduction": 2.94}, "from the edges of amorphous SiO₂, eV": {"over_valence": 2.31, "under_conduction": 5.16}, "at the fixed atoms of charge +1": {"vertical_level_eV": 2.91, "relaxation_energy_eV": 2.71}, "eV in a cell of twice the area": 0.17}}, {"charges": "0/−1", "eV": {"HSE06": 3.18, "HISS": 3.46, "TASK": 2.63, "r²SCAN": 2.52}, "against 4H-SiC": {"over the conduction edge": ["HSE06"], "in the gap": ["HISS", "TASK", "r²SCAN"]}, "in_HSE06": {"both_charges_can_be_the_lowest": false, "mass_weighted_distortion_angstrom_root_u": 7.2, "note": "The two charges differ in their bonds, so the distortion and any relaxation energy include that rebonding, which may have a barrier.", "from the edges of 4H-SiC, eV": {"over_valence": 3.18, "under_conduction": -0.04}, "from the edges of amorphous SiO₂, eV": {"over_valence": 5.29, "under_conduction": 2.18}, "at the fixed atoms of charge −1": {"vertical_level_eV": 0.42, "relaxation_energy_eV": 2.76}, "eV in a cell of twice the area": 3.07}}, {"charges": "0/−2", "eV": {"HSE06": 3.07, "HISS": 3.48, "TASK": 2.64, "r²SCAN": 2.53}, "against 4H-SiC": {"in the gap": ["HSE06", "HISS", "TASK", "r²SCAN"]}, "in_HSE06": {"both_charges_can_be_the_lowest": true, "mass_weighted_distortion_angstrom_root_u": 7.5, "note": "The two charges differ in their bonds, so the distortion and any relaxation energy include that rebonding, which may have a barrier.", "from the edges of 4H-SiC, eV": {"over_valence": 3.07, "under_conduction": 0.07}, "from the edges of amorphous SiO₂, eV": {"over_valence": 5.18, "under_conduction": 2.29}, "eV in a cell of twice the area": 3.0}}, {"charges": "−1/−2", "eV": {"HSE06": 2.96, "HISS": 3.5, "TASK": 2.64, "r²SCAN": 2.55}, "against 4H-SiC": {"in the gap": ["HSE06", "HISS", "TASK", "r²SCAN"]}, "in_HSE06": {"both_charges_can_be_the_lowest": false, "mass_weighted_distortion_angstrom_root_u": 1.2, "from the edges of 4H-SiC, eV": {"over_valence": 2.96, "under_conduction": 0.17}, "from the edges of amorphous SiO₂, eV": {"over_valence": 5.08, "under_conduction": 2.4}, "at the fixed atoms of charge −1": {"vertical_level_eV": 3.49, "relaxation_energy_eV": 0.53}, "at the fixed atoms of charge −2": {"vertical_level_eV": 2.34, "relaxation_energy_eV": 0.62}, "eV in a cell of twice the area": 2.94}}], "U = E(q+1) + E(q−1) − 2E(q), in eV, by q": {"+1": {"HSE06": -1.27, "HISS": -1.15, "TASK": -0.96, "r²SCAN": -1.0}, "0": {"HSE06": 2.98, "HISS": 2.92, "TASK": 2.32, "r²SCAN": 2.43}, "−1": {"HSE06": -0.21, "HISS": 0.04, "TASK": 0.0, "r²SCAN": 0.03}}, "charge_states": [{"charge": "+2", "formation_energy_eV": {"HSE06": -3.11, "HISS": -3.93, "r²SCAN": -2.72}, "in_HSE06": {"net_spin_moment_mu_B": 0, "atoms": [{"atom": "O248", "bonds_angstrom": {"Si23": 1.832, "Si31": 1.834, "Si45": 1.848}, "bond_angles_degrees": [114.9, 116.0, 118.6], "iao_charge": -0.78}, {"atom": "Si13", "bonds_angstrom": {"O226": 1.59, "O214": 1.6, "C24": 1.79, "C4": 1.905}, "bond_angles_degrees": [90.5, 93.8, 108.4, 113.3, 119.9, 128.7], "iao_charge": 1.55, "iao_charge_in_the_clean_stack": 1.27}, {"atom": "C14", "bonds_angstrom": {"C24": 1.235, "Si27": 1.816, "Si15": 1.897}, "bond_angles_degrees": [96.6, 123.4, 133.4], "iao_charge": -0.49, "iao_charge_in_the_clean_stack": -0.57}, {"atom": "O214", "bonds_angstrom": {"Si13": 1.6, "Si178": 1.632}, "bond_angles_degrees": [155.1], "iao_charge": -0.89, "iao_charge_in_the_clean_stack": -0.66}, {"atom": "Si23", "bonds_angstrom": {"C42": 1.832, "O248": 1.832, "C30": 1.844, "C10": 1.85}, "bond_angles_degrees": [102.3, 105.5, 108.7, 110.2, 114.1, 116.0], "iao_charge": 1.22, "iao_charge_in_the_clean_stack": 1.06}, {"atom": "C24", "bonds_angstrom": {"C14": 1.235, "Si13": 1.79}, "bond_angles_degrees": [140.6], "iao_charge": -0.17, "iao_charge_in_the_clean_stack": -1.09}, {"atom": "Si31", "bonds_angstrom": {"O248": 1.834, "C44": 1.841, "C12": 1.851, "C32": 1.877}, "bond_angles_degrees": [100.1, 108.7, 111.0, 111.5, 112.4, 113.1], "iao_charge": 1.22, "iao_charge_in_the_clean_stack": 1.08}, {"atom": "Si45", "bonds_angstrom": {"C56": 1.831, "O248": 1.848, "C36": 1.85, "C46": 1.873}, "bond_angles_degrees": [99.6, 108.7, 109.4, 110.9, 113.1, 115.0], "iao_charge": 1.22, "iao_charge_in_the_clean_stack": 1.07}], "new_bonds_angstrom": {"Si13–O214": 1.6, "C14–C24": 1.24, "Si23–O248": 1.83, "Si31–O248": 1.83, "Si45–O248": 1.85}, "broken_bonds_angstrom": {"Si13–C14": 2.85, "C14–O214": 3.09, "Si23–C24": 3.88, "C24–Si31": 3.18, "C24–Si45": 3.37}, "largest_move_of_a_host_atom_angstrom": {"within 5 Å": 2.3, "beyond": 0.61}, "localised_orbitals": [{"eV": 1.96, "spin": "both", "filling": 0.0, "share_on_the_near_atoms": 0.56, "largest_shares": {"C24": 0.37, "C14": 0.13, "Si15": 0.08}}], "included_correction_for_periodic_images_eV": 0.27, "near_atoms_angstrom": {"O248": [0.5, 0.43, 0.87], "Si23": [0.33, -1.39, 0.67], "C10": [-0.58, -1.95, -0.84], "C24": [-0.39, 2.0, -1.07], "Si31": [2.16, 1.18, 0.63], "Si45": [-0.54, 1.16, 2.2], "Si13": [-1.05, 0.99, -2.39], "C4": [-2.52, 0.48, -1.29], "C30": [2.09, -1.94, 0.59], "Si180": [0.36, -1.64, -2.39], "O226": [-0.21, -0.24, -2.94], "Si3": [-2.39, -1.41, -1.04], "C42": [-0.57, -1.96, 2.15], "C36": [-2.27, 0.53, 2.01], "C12": [3.01, 0.62, -0.91], "C14": [-0.53, 3.12, -0.56], "O239": [1.96, -1.57, -2.18], "C56": [0.35, 0.54, 3.67], "C44": [3.02, 0.54, 2.13], "C32": [2.06, 3.06, 0.61], "C46": [-0.56, 3.04, 2.16], "Si15": [1.23, 3.74, -0.9], "Si27": [-1.58, 3.76, 0.78], "O214": [-0.98, 2.17, -3.47], "Si178": [-0.24, 3.32, -4.36]}}, "change of HSE06's formation energy in a cell of twice the area, eV": 0.23, "higher_forms_without_the_electronic_search": {"r²SCAN": [{"eV_higher": 1.09, "net_spin_moment_mu_B": 0, "new_bonds_angstrom": {"Si13–O214": 1.62, "C14–C24": 1.45, "Si23–O248": 1.72, "C24–Si27": 2.08, "C24–C46": 1.42, "Si31–O248": 1.89, "Si45–O248": 1.79}, "broken_bonds_angstrom": {"Si13–C24": 3.04, "C14–O214": 2.67, "Si23–C24": 3.95, "C24–Si31": 2.94, "Si45–C46": 2.64}}, {"eV_higher": 1.17, "net_spin_moment_mu_B": 0, "new_bonds_angstrom": {"Si13–O214": 1.63, "C14–C24": 1.47, "Si23–O248": 1.72, "C24–C32": 1.41, "Si31–O248": 1.8, "Si45–O248": 1.88}, "broken_bonds_angstrom": {"Si13–C24": 2.96, "C14–O214": 2.61, "Si23–C24": 4.02, "C24–Si45": 2.94, "Si31–C32": 2.65}}, {"eV_higher": 1.35, "net_spin_moment_mu_B": 0, "new_bonds_angstrom": {"Si13–O214": 1.6, "C14–C24": 1.39, "Si23–O248": 1.88, "C24–O248": 1.39, "Si45–O248": 1.86}, "broken_bonds_angstrom": {"Si13–C24": 2.42, "C14–O214": 2.62, "Si23–C24": 2.94, "C24–Si45": 2.57}}, {"eV_higher": 1.48, "net_spin_moment_mu_B": 0, "new_bonds_angstrom": {"Si13–O214": 1.61, "C14–C24": 1.39, "Si23–O248": 1.89, "C24–O248": 1.39, "Si31–O248": 1.88}, "broken_bonds_angstrom": {"Si13–C24": 2.59, "C14–O214": 2.71, "Si23–C24": 2.93, "C24–Si31": 2.5}}, {"eV_higher": 3.42, "net_spin_moment_mu_B": 0, "new_bonds_angstrom": {"Si13–O214": 1.63, "C24–O248": 1.29, "Si31–O248": 1.75}, "broken_bonds_angstrom": {"Si13–C24": 3.11, "C14–O214": 2.45, "C24–Si31": 2.53}}, {"eV_higher": 3.95, "net_spin_moment_mu_B": 0, "new_bonds_angstrom": {"Si15–O248": 1.75, "Si19–O248": 1.67, "C32–O248": 1.45}, "broken_bonds_angstrom": {"Si19–C32": 2.7}}]}}, {"charge": "+1", "formation_energy_eV": {"HSE06": -1.64, "HISS": -2.23, "r²SCAN": -1.64}, "in_HSE06": {"net_spin_moment_mu_B": 1, "atoms": [{"atom": "O248", "bonds_angstrom": {"Si23": 1.809, "Si45": 1.816, "Si31": 1.861}, "bond_angles_degrees": [116.2, 117.3, 119.6], "iao_charge": -0.78}, {"atom": "C24", "bonds_angstrom": {"C14": 1.293, "Si13": 1.771}, "bond_angles_degrees": [120.9], "iao_charge": -0.42, "iao_charge_in_the_clean_stack": -1.09}, {"atom": "Si13", "bonds_angstrom": {"O226": 1.613, "O214": 1.619, "C24": 1.771, "C4": 1.891}, "bond_angles_degrees": [96.9, 102.5, 104.8, 110.4, 118.3, 124.3], "iao_charge": 1.51, "iao_charge_in_the_clean_stack": 1.27}, {"atom": "C14", "bonds_angstrom": {"C24": 1.293, "Si27": 1.793, "Si15": 1.835}, "bond_angles_degrees": [92.0, 122.7, 136.3], "iao_charge": -0.58, "iao_charge_in_the_clean_stack": -0.57}, {"atom": "O214", "bonds_angstrom": {"Si13": 1.619, "Si178": 1.622}, "bond_angles_degrees": [155.0], "iao_charge": -0.9, "iao_charge_in_the_clean_stack": -0.66}, {"atom": "Si23", "bonds_angstrom": {"O248": 1.809, "C42": 1.835, "C30": 1.845, "C10": 1.845}, "bond_angles_degrees": [101.8, 104.4, 108.5, 110.5, 114.4, 117.2], "iao_charge": 1.22, "iao_charge_in_the_clean_stack": 1.06}, {"atom": "Si31", "bonds_angstrom": {"C12": 1.849, "O248": 1.861, "C32": 1.865, "C44": 1.87}, "bond_angles_degrees": [96.4, 109.2, 109.8, 110.3, 115.2, 115.2], "iao_charge": 1.21, "iao_charge_in_the_clean_stack": 1.08}, {"atom": "Si45", "bonds_angstrom": {"O248": 1.816, "C56": 1.838, "C36": 1.853, "C46": 1.873}, "bond_angles_degrees": [98.3, 109.0, 109.5, 111.1, 114.2, 114.5], "iao_charge": 1.22, "iao_charge_in_the_clean_stack": 1.07}], "new_bonds_angstrom": {"Si13–O214": 1.62, "C14–C24": 1.29, "Si23–O248": 1.81, "Si31–O248": 1.86, "Si45–O248": 1.82}, "broken_bonds_angstrom": {"Si13–C14": 2.68, "C14–O214": 2.93, "Si23–C24": 3.68, "C24–Si31": 2.78, "C24–Si45": 3.27}, "largest_move_of_a_host_atom_angstrom": {"within 5 Å": 2.06, "beyond": 0.54}, "hirshfeld_spins": {"C24": 0.39, "C14": 0.14, "Si15": 0.08}, "hyperfine_couplings_MHz": [{"atom": "C24", "isotope": "C-13", "isotropic": 86.1, "principal_values": [35.9, 36.8, 185.5]}, {"atom": "Si15", "isotope": "Si-29", "isotropic": -93.0, "principal_values": [-114.9, -83.1, -81.1]}, {"atom": "Si27", "isotope": "Si-29", "isotropic": -68.0, "principal_values": [-80.7, -62.2, -61.0]}, {"atom": "Si13", "isotope": "Si-29", "isotropic": -32.6, "principal_values": [-48.5, -25.5, -23.8]}], "localised_orbitals": [{"eV": 0.84, "spin": "up", "filling": 1.0, "share_on_the_near_atoms": 0.6, "largest_shares": {"C24": 0.34, "C14": 0.18, "Si15": 0.07}}, {"eV": 2.7, "spin": "down", "filling": 0.0, "share_on_the_near_atoms": 0.58, "largest_shares": {"C24": 0.24, "C14": 0.16, "Si31": 0.06, "Si15": 0.06}}, {"eV": 3.05, "spin": "up", "filling": 0.0, "share_on_the_near_atoms": 0.55, "largest_shares": {"C24": 0.17, "C14": 0.12, "O248": 0.05, "Si45": 0.05}}], "included_correction_for_periodic_images_eV": 0.08, "near_atoms_angstrom": {"O248": [0.51, 0.4, 0.92], "Si23": [0.34, -1.38, 0.67], "C24": [-0.06, 1.9, -0.96], "C10": [-0.58, -1.94, -0.83], "Si31": [2.14, 1.22, 0.6], "Si45": [-0.54, 1.17, 2.19], "Si13": [-0.98, 1.03, -2.2], "C4": [-2.52, 0.47, -1.26], "Si180": [0.35, -1.6, -2.39], "C30": [2.1, -1.92, 0.59], "O226": [-0.28, -0.22, -2.93], "Si3": [-2.39, -1.4, -1.04], "C42": [-0.57, -1.97, 2.16], "C36": [-2.27, 0.53, 2.02], "C14": [-0.43, 3.07, -0.56], "C12": [3.02, 0.65, -0.93], "O239": [1.95, -1.52, -2.19], "C44": [3.01, 0.56, 2.11], "C56": [0.35, 0.55, 3.68], "C46": [-0.55, 3.04, 2.15], "C32": [2.12, 3.09, 0.63], "Si15": [1.24, 3.77, -0.87], "Si27": [-1.54, 3.73, 0.69], "O214": [-0.96, 2.21, -3.31], "Si178": [-0.26, 3.32, -4.27]}}, "change of HSE06's formation energy in a cell of twice the area, eV": 0.14, "higher_forms_without_the_electronic_search": {"HSE06": [{"eV_higher": 0.1, "net_spin_moment_mu_B": 1, "new_bonds_angstrom": {"Si13–O214": 1.63, "C14–C24": 1.5, "Si23–O248": 1.68, "C24–O248": 1.36}, "broken_bonds_angstrom": {"Si13–C24": 2.64, "C14–O214": 2.7, "Si23–C24": 2.82}}], "r²SCAN": [{"eV_higher": 0.09, "net_spin_moment_mu_B": 1, "new_bonds_angstrom": {"Si13–O214": 1.63, "C14–C24": 1.56, "Si23–O248": 1.66, "C24–O248": 1.39}, "broken_bonds_angstrom": {"Si13–C24": 2.66, "C14–O214": 2.7, "Si23–C24": 2.81}}, {"eV_higher": 0.38, "net_spin_moment_mu_B": 1, "new_bonds_angstrom": {"Si13–O214": 1.63, "C14–C24": 1.48, "Si23–O248": 1.8, "C24–O248": 1.62, "Si45–O248": 1.76}, "broken_bonds_angstrom": {"Si13–C14": 2.3, "C14–O214": 2.6, "Si23–C24": 2.98, "C24–Si45": 2.81}}, {"eV_higher": 0.41, "net_spin_moment_mu_B": 1, "new_bonds_angstrom": {"Si13–O214": 1.62, "C14–C24": 1.49, "Si23–O248": 1.8, "C24–O248": 1.43, "Si45–O248": 1.8}, "broken_bonds_angstrom": {"Si13–C24": 2.48, "C14–O214": 2.7, "Si23–C24": 2.88, "C24–Si45": 2.47}}, {"eV_higher": 0.47, "net_spin_moment_mu_B": 1, "new_bonds_angstrom": {"Si13–O214": 1.62, "C14–C24": 1.48, "Si23–O248": 1.83, "C24–O248": 1.44, "Si31–O248": 1.81}, "broken_bonds_angstrom": {"Si13–C24": 2.58, "C14–O214": 2.71, "Si23–C24": 2.88, "C24–Si31": 2.42}}, {"eV_higher": 2.01, "net_spin_moment_mu_B": 1, "new_bonds_angstrom": {"Si13–O214": 1.63, "C24–O248": 1.28, "Si31–O248": 1.72}, "broken_bonds_angstrom": {"Si13–C24": 3.14, "C14–O214": 2.54, "C24–Si31": 2.54}}, {"eV_higher": 2.8, "net_spin_moment_mu_B": 1, "new_bonds_angstrom": {"Si15–O248": 1.76, "Si19–O248": 1.66, "C32–O248": 1.45}, "broken_bonds_angstrom": {"Si19–C32": 2.72}}]}}, {"charge": "0", "formation_energy_eV": {"HSE06": -1.44, "HISS": -1.69, "r²SCAN": -1.56}, "in_HSE06": {"net_spin_moment_mu_B": 0, "atoms": [{"atom": "O248", "bonds_angstrom": {"C24": 1.412, "Si23": 1.648}, "bond_angles_degrees": [131.2], "iao_charge": -0.64}, {"atom": "Si13", "bonds_angstrom": {"O214": 1.644, "O226": 1.678, "C4": 1.894, "C14": 1.898}, "bond_angles_degrees": [98.8, 100.3, 104.2, 105.9, 117.7, 130.9], "iao_charge": 1.49, "iao_charge_in_the_clean_stack": 1.27}, {"atom": "C24", "bonds_angstrom": {"O248": 1.412, "C14": 1.595, "Si45": 1.869, "Si31": 1.878}, "bond_angles_degrees": [105.6, 106.7, 107.8, 108.4, 110.4, 117.3], "iao_charge": -0.31, "iao_charge_in_the_clean_stack": -1.09}, {"atom": "C14", "bonds_angstrom": {"C24": 1.595, "Si13": 1.898, "Si15": 1.914, "Si27": 1.946}, "bond_angles_degrees": [98.5, 102.1, 108.7, 110.1, 113.6, 123.4], "iao_charge": -0.82, "iao_charge_in_the_clean_stack": -0.57}, {"atom": "O214", "bonds_angstrom": {"Si178": 1.615, "Si13": 1.644}, "bond_angles_degrees": [152.4], "iao_charge": -0.91, "iao_charge_in_the_clean_stack": -0.66}, {"atom": "Si23", "bonds_angstrom": {"O248": 1.648, "C10": 1.834, "C42": 1.85, "C30": 1.869}, "bond_angles_degrees": [89.7, 110.6, 111.8, 112.9, 115.2, 115.4], "iao_charge": 1.24, "iao_charge_in_the_clean_stack": 1.06}], "new_bonds_angstrom": {"Si13–O214": 1.64, "C14–C24": 1.59, "Si23–O248": 1.65, "C24–O248": 1.41}, "broken_bonds_angstrom": {"Si13–C24": 2.65, "C14–O214": 2.69, "Si23–C24": 2.79}, "largest_move_of_a_host_atom_angstrom": {"within 5 Å": 1.08, "beyond": 0.41}, "included_correction_for_periodic_images_eV": 0.0, "near_atoms_angstrom": {"O248": [0.0, 0.0, 0.0], "C24": [0.36, 1.24, 0.58], "Si23": [0.25, -1.55, 0.51], "Si13": [-0.84, 1.27, -1.8], "C14": [-0.24, 2.37, -0.37], "C10": [-0.65, -2.17, -0.96], "O226": [-0.06, 0.03, -2.62], "Si45": [-0.54, 1.31, 2.22], "Si31": [2.23, 1.34, 0.61], "C4": [-2.46, 0.49, -1.21], "Si180": [0.36, -1.53, -2.37], "C30": [2.07, -1.97, 0.56], "Si3": [-2.36, -1.41, -1.06], "C42": [-0.57, -2.0, 2.1], "C36": [-2.27, 0.56, 2.05], "C12": [3.09, 0.65, -0.92], "O239": [1.98, -1.57, -2.16], "Si15": [1.17, 3.57, -0.87], "Si27": [-1.43, 3.54, 0.64], "O214": [-0.92, 2.4, -2.98], "Si178": [-0.25, 3.3, -4.15]}}, "change of HSE06's formation energy in a cell of twice the area, eV": 0.11, "higher_forms_without_the_electronic_search": {"r²SCAN": [{"eV_higher": 1.19, "net_spin_moment_mu_B": 0, "new_bonds_angstrom": {"Si13–O214": 1.64, "Si13–O248": 1.74, "C14–O248": 1.61, "C24–O248": 1.49}, "broken_bonds_angstrom": {"Si13–C24": 3.08, "C14–O214": 2.67}}, {"eV_higher": 1.82, "net_spin_moment_mu_B": 0, "new_bonds_angstrom": {"Si13–O214": 1.8, "Si13–O248": 1.64, "C24–O248": 1.45}, "broken_bonds_angstrom": {"Si13–C24": 2.77}}, {"eV_higher": 1.87, "net_spin_moment_mu_B": 0, "new_bonds_angstrom": {"Si13–O248": 1.6, "C24–O248": 1.43}, "broken_bonds_angstrom": {"Si13–C24": 2.79}}, {"eV_higher": 2.07, "net_spin_moment_mu_B": 0, "new_bonds_angstrom": {"Si15–O248": 1.61, "Si19–O248": 2.0, "C32–O248": 1.44}, "broken_bonds_angstrom": {"Si15–C32": 2.79}}, {"eV_higher": 2.16, "net_spin_moment_mu_B": 2, "new_bonds_angstrom": {"Si13–O214": 1.65, "C24–O248": 1.37, "Si31–O248": 1.68}, "broken_bonds_angstrom": {"Si13–C24": 3.02, "C14–O214": 2.52, "C24–Si31": 2.49}}, {"eV_higher": 2.46, "net_spin_moment_mu_B": 0, "new_bonds_angstrom": {"C24–O248": 1.42, "Si45–O248": 1.6}, "broken_bonds_angstrom": {"C24–Si45": 2.8}}, {"eV_higher": 2.85, "net_spin_moment_mu_B": 0, "new_bonds_angstrom": {"Si31–O248": 1.59, "C32–O248": 1.41}, "broken_bonds_angstrom": {"Si31–C32": 2.78}}]}}, {"charge": "−1", "formation_energy_eV": {"HSE06": 1.73, "HISS": 1.77, "r²SCAN": 0.96}, "in_HSE06": {"net_spin_moment_mu_B": 1, "atoms": [{"atom": "O248", "bonds_angstrom": {"C24": 1.43, "Si13": 1.683}, "bond_angles_degrees": [132.8], "iao_charge": -0.66}, {"atom": "C14", "bonds_angstrom": {"Si27": 1.79, "Si15": 1.819, "Si13": 1.963}, "bond_angles_degrees": [110.9, 113.3, 133.1], "iao_charge": -0.89, "iao_charge_in_the_clean_stack": -0.57}, {"atom": "Si13", "bonds_angstrom": {"O214": 1.681, "O248": 1.683, "O226": 1.796, "C4": 1.931, "C14": 1.963}, "iao_charge": 1.49, "iao_charge_in_the_clean_stack": 1.27}, {"atom": "C24", "bonds_angstrom": {"O248": 1.43, "Si31": 1.863, "Si45": 1.884, "Si23": 1.886}, "bond_angles_degrees": [90.1, 96.4, 109.3, 111.7, 116.6, 131.9], "iao_charge": -0.61, "iao_charge_in_the_clean_stack": -1.09}, {"atom": "O214", "bonds_angstrom": {"Si178": 1.598, "Si13": 1.681}, "bond_angles_degrees": [152.4], "iao_charge": -0.89, "iao_charge_in_the_clean_stack": -0.66}], "new_bonds_angstrom": {"Si13–O214": 1.68, "Si13–O248": 1.68, "C24–O248": 1.43}, "broken_bonds_angstrom": {"Si13–C24": 2.85, "C14–O214": 2.48}, "largest_move_of_a_host_atom_angstrom": {"within 5 Å": 1.23, "beyond": 0.34}, "hirshfeld_spins": {"C14": 0.58}, "hyperfine_couplings_MHz": [{"atom": "C14", "isotope": "C-13", "isotropic": 68.8, "principal_values": [3.8, 4.6, 198.1]}, {"atom": "C46", "isotope": "C-13", "isotropic": 38.6, "principal_values": [33.8, 34.0, 47.8]}, {"atom": "Si27", "isotope": "Si-29", "isotropic": 39.3, "principal_values": [37.7, 38.9, 41.1]}, {"atom": "Si15", "isotope": "Si-29", "isotropic": 38.7, "principal_values": [36.8, 38.8, 40.4]}], "localised_orbitals": [{"eV": 0.68, "spin": "up", "filling": 1.0, "share_on_the_near_atoms": 0.68, "largest_shares": {"C14": 0.49}}, {"eV": 3.42, "spin": "down", "filling": 0.0, "share_on_the_near_atoms": 0.62, "largest_shares": {"C14": 0.47}}], "included_correction_for_periodic_images_eV": 0.11, "near_atoms_angstrom": {"C24": [0.48, 0.49, 0.65], "O248": [0.4, 0.65, -0.77], "Si23": [0.35, -1.39, 0.66], "C10": [-0.59, -1.98, -0.83], "Si13": [-0.77, 1.32, -1.78], "Si45": [-0.54, 1.2, 2.06], "Si31": [2.21, 1.2, 0.63], "C4": [-2.43, 0.55, -1.15], "Si180": [0.31, -1.43, -2.36], "Si3": [-2.33, -1.34, -1.01], "O226": [-0.35, -0.05, -2.86], "C30": [2.12, -1.98, 0.59], "C42": [-0.57, -2.01, 2.16], "C36": [-2.3, 0.55, 2.06], "C14": [-0.59, 2.99, -0.76], "O239": [1.94, -1.46, -2.17], "C12": [3.14, 0.64, -0.9], "Si15": [1.08, 3.67, -0.93], "O214": [-0.83, 2.31, -3.13], "Si27": [-1.51, 3.69, 0.6], "Si178": [-0.18, 3.35, -4.16]}}, "change of HSE06's formation energy in a cell of twice the area, eV": 0.01, "higher_forms_without_the_electronic_search": {"r²SCAN": [{"eV_higher": 0.72, "net_spin_moment_mu_B": 1, "new_bonds_angstrom": {"Si13–O214": 1.63, "Si13–O248": 1.61, "C14–O248": 1.38}, "broken_bonds_angstrom": {"Si13–C14": 2.59, "Si13–C24": 3.32, "C14–O214": 2.75}}, {"eV_higher": 1.38, "net_spin_moment_mu_B": 1, "new_bonds_angstrom": {"Si13–O214": 1.66, "C24–O248": 1.35, "Si31–O248": 1.65}, "broken_bonds_angstrom": {"Si13–C24": 3.09, "C14–O214": 2.62, "C24–Si31": 2.51}}, {"eV_higher": 2.46, "net_spin_moment_mu_B": 1, "new_bonds_angstrom": {"Si13–O248": 1.61, "Si31–O248": 1.84}, "broken_bonds_angstrom": {"Si13–C24": 2.81}}]}}, {"charge": "−2", "formation_energy_eV": {"HSE06": 4.7, "HISS": 5.28, "r²SCAN": 3.51}, "in_HSE06": {"net_spin_moment_mu_B": 0, "atoms": [{"atom": "O248", "bonds_angstrom": {"C24": 1.429, "Si13": 1.702}, "bond_angles_degrees": [130.8], "iao_charge": -0.66}, {"atom": "Si13", "bonds_angstrom": {"O214": 1.694, "O248": 1.702, "O226": 1.872, "C14": 1.902, "C4": 1.95}, "iao_charge": 1.46, "iao_charge_in_the_clean_stack": 1.27}, {"atom": "C24", "bonds_angstrom": {"O248": 1.429, "Si31": 1.861, "Si45": 1.883, "Si23": 1.885}, "bond_angles_degrees": [91.1, 95.4, 109.8, 110.9, 116.8, 132.2], "iao_charge": -0.6, "iao_charge_in_the_clean_stack": -1.09}, {"atom": "C14", "bonds_angstrom": {"Si27": 1.731, "Si15": 1.764, "Si13": 1.902}, "bond_angles_degrees": [109.8, 111.1, 132.7], "iao_charge": -1.25, "iao_charge_in_the_clean_stack": -0.57}, {"atom": "O214", "bonds_angstrom": {"Si178": 1.588, "Si13": 1.694}, "bond_angles_degrees": [147.8], "iao_charge": -0.9, "iao_charge_in_the_clean_stack": -0.66}], "new_bonds_angstrom": {"Si13–O214": 1.69, "Si13–O248": 1.7, "C24–O248": 1.43}, "broken_bonds_angstrom": {"Si13–C24": 2.85, "C14–O214": 2.54}, "largest_move_of_a_host_atom_angstrom": {"within 5 Å": 1.38, "beyond": 0.34}, "localised_orbitals": [{"eV": 2.52, "spin": "both", "filling": 1.0, "share_on_the_near_atoms": 0.66, "largest_shares": {"C14": 0.54}}], "included_correction_for_periodic_images_eV": 0.43, "near_atoms_angstrom": {"C24": [0.48, 0.49, 0.64], "O248": [0.39, 0.61, -0.78], "Si23": [0.34, -1.39, 0.66], "C10": [-0.59, -1.99, -0.82], "Si13": [-0.78, 1.37, -1.76], "Si45": [-0.55, 1.22, 2.04], "Si31": [2.2, 1.21, 0.63], "C4": [-2.44, 0.55, -1.15], "Si180": [0.3, -1.44, -2.35], "Si3": [-2.32, -1.34, -1.01], "O226": [-0.38, -0.09, -2.86], "C30": [2.12, -1.98, 0.59], "C42": [-0.57, -2.01, 2.17], "C36": [-2.3, 0.55, 2.06], "C14": [-0.66, 3.03, -0.83], "O239": [1.94, -1.47, -2.16], "C12": [3.13, 0.64, -0.89], "Si15": [1.0, 3.64, -0.92], "Si27": [-1.48, 3.66, 0.55], "O214": [-0.81, 2.21, -3.24], "Si178": [-0.17, 3.34, -4.15]}}, "change of HSE06's formation energy in a cell of twice the area, eV": -0.02, "higher_forms_without_the_electronic_search": {"HSE06": [{"eV_higher": 0.13, "net_spin_moment_mu_B": 0, "new_bonds_angstrom": {"Si3–O226": 1.8, "Si13–O214": 1.65, "Si13–O248": 1.67, "C24–O248": 1.45}, "broken_bonds_angstrom": {"Si3–C22": 2.45, "Si13–C24": 2.74, "Si13–O226": 2.74, "C14–O214": 2.67}}], "r²SCAN": [{"eV_higher": 0.13, "net_spin_moment_mu_B": 0, "new_bonds_angstrom": {"Si3–O226": 1.8, "Si13–O214": 1.66, "Si13–O248": 1.67, "C24–O248": 1.47}, "broken_bonds_angstrom": {"Si3–C22": 2.49, "Si13–C24": 2.75, "Si13–O226": 2.75, "C14–O214": 2.68}}, {"eV_higher": 0.81, "net_spin_moment_mu_B": 0, "new_bonds_angstrom": {"Si13–O214": 1.73, "Si13–O248": 1.76, "C24–O248": 1.41}, "broken_bonds_angstrom": {"Si13–C24": 2.98, "C14–O214": 2.54}}, {"eV_higher": 0.85, "net_spin_moment_mu_B": 0, "new_bonds_angstrom": {"Si13–O214": 1.63, "Si13–O248": 1.59, "C14–O248": 1.5}, "broken_bonds_angstrom": {"Si13–C14": 2.53, "Si13–C24": 3.37, "C14–O214": 2.73}}, {"eV_higher": 1.39, "net_spin_moment_mu_B": 0, "new_bonds_angstrom": {"Si13–O248": 1.8, "Si25–O248": 1.81, "Si27–O248": 1.76, "Si45–O248": 1.8}}]}}], "to_add_to_HSE06's_formation_energies_eV": {"with O from amorphous SiO₂ that is in equilibrium with the element Si": 4.29}, "agreement_of_the_functionals": {"formation_energies_of_one_sign": "5 of 5"}, "run_times": ["r²SCAN relaxation in our DFT code, 46 runs (247 to 248 atoms): 31 to 596 s each on 16 vCPUs (AMD EPYC, AMD EPYC 9755, Intel Xeon, Intel Xeon 6975P-C).", "search of the defect's forms with the learned potential PET-MAD, 2 runs (248 atoms): 476 to 616 s each on 16 vCPUs (AMD EPYC).", "r²SCAN single point with a search for lower states in our DFT code, 8 runs (247 to 248 atoms): 78 to 361 s each on 16 vCPUs (AMD EPYC, Intel Xeon, Intel Xeon 6975P-C, Intel Xeon Platinum 8375C, Intel Xeon Platinum 8488C).", "r²SCAN rough single points on the proposed forms in our DFT code, 8 runs (248 atoms): 52 to 195 s each on 16 vCPUs (AMD EPYC, Intel Xeon).", "relaxations with a learned potential, and not DFT, 10 runs (248 atoms): 8 to 18 s each on one shared H100.", "HSE06 relaxation in our DFT code, 8 runs (247 to 248 atoms): 182 to 3,578 s each on 16 vCPUs (AMD EPYC, Intel Xeon, Intel Xeon 6975P-C).", "HSE06 single point with a search for lower states in our DFT code (247 atoms): 29 s on one H200.", "HSE06 single point with a search for lower states in our DFT code, 11 runs (248 atoms): 27 to 36 s each on one H100.", "HISS single point with a search for lower states in our DFT code, 5 runs (248 atoms): 42 to 61 s each on one H100.", "HISS single point with a search for lower states in our DFT code (247 atoms): 47 s on one H200.", "TASK single point with a search for lower states in our DFT code, 5 runs (248 atoms): 10 to 19 s each on one H100.", "TASK single point with a search for lower states in our DFT code (247 atoms): 69 s on 16 vCPUs (AMD EPYC).", "r²SCAN relaxation in our DFT code (247 atoms): 14 s on one H100.", "HSE06 relaxation in our DFT code (494 atoms): 749 s on 32 vCPUs (AMD EPYC).", "HSE06 relaxation in our DFT code, 5 runs (495 atoms): 27 to 58 s each on one H100."]}